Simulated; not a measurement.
{"formula": "GdOF", "space_group": "P4/nmm", "property": "orbital make-up of the electronic states", "method": {"name": "r²SCAN, with Löwdin's projections of the states", "program": "our DFT code", "known_error": "In our tests on 61 crystals, our DFT code and VASP agreed within 0.05 eV on a centre and 1 point on a share nine times in ten, but another choice of orbitals often changes a share by 10 to 60% of itself, and typically moves a centre by 0.1 eV, or by 0.3 for an early metal's d and 0.7 for a metal's p."}, "notes": ["Our DFT code projects the states on free atoms' orbitals, made orthogonal by Löwdin's method, and our own script averages over energy, so counts and shares are approximate.", "A shell's centre is the mean energy of the middle 80% of its filled states, over all its element's atoms, and its marks are the means around their 10% and 90% points. Its count includes its share of the bonds, so a formally empty shell has one too.", "What a shell has below the lowest energy that is counted, as in the 2s bands of N, O and F, is left out, so its count can be short.", "r²SCAN puts Gd's filled 4f states about 3 eV too high, and its empty ones too low.", "Energies are from the valence-band top, and states are counted down to −12 eV. A shell may have gaps between its marks, so its centre is a mean and needn't be a level. Weight in a distant band can pull a mark far out, and the centre too.", "The shares of the highest filled and the lowest empty state are means over any states that are degenerate with them. Those within 0.3 eV can differ, since a flatter band nearby can outweigh that state.", "The rest of the states lies in shells that aren't named, such as most elements' outer s, or in no orbital, as between the atoms. Most metals' empty p shells aren't projected on, so their neighbours' counts and shares take in part of that weight.", "The d shell of Gd is wide enough to take in part of the neighbours' states, so its weight in the filled states can be too high.", "These states are calculated without spin–orbit coupling, which would split Gd 4f.", "The remaining notes are on the crystal's structure and ground state.", "The gap in r²SCAN is typically 20 to 30% too narrow, by our tests.", "r²SCAN can choose the wrong magnetic order, or give one to a crystal that really has none."], "values": {"filled_shells": {"Gd 5d": {"electrons_per_atom": 1.1, "centre_eV": -2.65, "lower_mark_eV": -4.7, "upper_mark_eV": -0.8}, "Gd 4f": {"electrons_per_atom": 7.1, "centre_eV": -2.11, "lower_mark_eV": -2.5, "upper_mark_eV": -1.4}, "O 2p": {"electrons_per_atom": 4.8, "centre_eV": -1.44, "lower_mark_eV": -2.8, "upper_mark_eV": -0.2}, "F 2p": {"electrons_per_atom": 5.6, "centre_eV": -4.04, "lower_mark_eV": -4.8, "upper_mark_eV": -2.7}}, "shares_within_0.3_eV_of_the_valence_band_top_percent": {"O 2p": 81, "Gd 4f": 10, "Gd 5d": 6, "F 2p": 1, "the rest": 3}, "shares_within_0.3_eV_of_the_conduction_band_bottom_percent": {"Gd 4f": 92, "Gd 5d": 6, "O 2p": 1, "F 2p": 1, "the rest": 1}, "shares_of_the_highest_filled_state_percent": {"O 2p": 85, "Gd 4f": 7, "Gd 5d": 4, "F 2p": 2, "the rest": 2}, "shares_of_the_lowest_empty_state_percent": {"Gd 4f": 79, "Gd 5d": 17, "O 2p": 2, "F 2p": 1, "the rest": 1}}, "structure": {"origin_choice": 2, "cell": {"a": 3.894, "c": 5.553}, "sites": [["Gd", "2c", 0.25, 0.25, 0.2129], ["O", "2a", 0.75, 0.25, 0], ["F", "2b", 0.75, 0.25, 0.5]], "relaxed_in": "r²SCAN", "starting_structure": "a calculated one from the Alexandria database"}, "ground_state": {"method": "r²SCAN", "program": "our DFT code", "energy_above_hull_meV_per_atom": 9, "magnetic_order": "antiferromagnetic"}, "notes_on_the_results": {"notes": ["The remaining notes are on the crystal's structure and ground state.", "The crystal lies 9 meV per atom above another structure of this formula, one from the Materials Project in space group R-3m."]}, "run_times": {"this_property": ["Our DFT code, r²SCAN single point with density of states (6 atoms, 245 k-points, 1,960-point k-mesh for the density of states, spin-polarised): 38 s on 16 vCPUs (Intel Xeon)."]}}